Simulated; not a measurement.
{"material": "amorphous Ga₀.₉Si₀.₁O₁.₁₃N₀.₂₈ on GaN", "family": "amorphous insulators on GaN and silicon carbide", "design": {"channel": "GaN", "host": "Ga", "guest": "Si", "share": 0.1, "nitrogen": 0.2}, "what": "one periodic stack of amorphous Ga₀.₉Si₀.₁O₁.₁₃N₀.₂₈ and GaN(0001), with two interfaces", "formula": "Ga172H18N138O72Si6", "method": "Quenched from the melt with the learned potential PET-MAD, and partly relaxed in r²SCAN with the channel's inner planes held. The barriers use this stack's line-up, HSE06 edges for the channel, and dielectric-dependent PBE0 edges for the vibrating glass. The channel is two mirrored halves, whose backs are capped with hydrogen and face each other across a gap.", "check_against_measurements": {"summary": "Barriers for holes were compared with 18 photoemission values from three groups, mostly of simple oxides on GaN. A change of insulator within one group's values was 0.63 eV off, against 1.03 eV for predicting no change, but among the metal oxides alone it was hardly better than predicting no change. Barriers for electrons failed the same check (1.6 eV off, no better than no change), and oxynitrides, the interface's own dipole and the other properties are unchecked.", "properties": {"barrier for holes": {"bar": "missed, with an error in a change of 0.63 eV, where 0.5 was allowed and predicting no change gives 1.03", "least_change_taken_as_resolved": "0.65 eV"}}, "failed": {"barrier for electrons": "an error in a change of 1.63 eV, against a bar of 0.50 and 1.60 for predicting no change"}}, "caveats": ["By our own rule, a cell is partly crystallised if its cations' strongest Bragg peak is over half a perfect crystal's. Glassy ones have 0.15 to 0.4 of it, and some lie between.", "The hybrid's gaps of these glasses can miss those of real films by about 2 eV either way. Silica's is 9.9 eV against a measured 8.9 (Afanas'ev and Stesmans, 2000), and MgO's barriers on GaN are 2.3 eV for holes and 0.1 for electrons, against a measured 1.2 and 2.8 (Supardan and colleagues, 2019)."], "caution": "Some of these results are doubtful; see the notes after them.", "against_photoemission": "This very pair wasn't compared. In the check's Ga₂O₃ on GaN, the insulator's conduction edge over the channel's valence edge is 0.38 eV below one group's measured value, and the barrier for holes is within 0.1 eV of one group's measured value. Nitrogen moves the valence edge, and this design may miss by another amount.", "quench_ps": 14.1, "partly_crystallised": false, "strongest_bragg_peak_of_the_cations": 0.154, "barriers_ev": {"electrons": 0.259, "holes": 0.551}, "r2scan_gap_at_one_k_point_ev": 2.023, "largest_force_left_ev_angstrom": 0.119, "structure_from_learned_potential": {"lattice_angstrom": [[9.567, 5.524, 0.0], [-9.567, 5.524, 0.0], [0.0, 0.0, 48.59]], "sites_fractional": [["Ga", 0.0023, 0.504, 0.5767], ["Ga", 0.165, 0.8378, 0.5785], ["Ga", 0.9955, 0.004, 0.5785], ["Ga", 0.1677, 0.3367, 0.5758], ["Ga", 0.3378, 0.6752, 0.579], ["Ga", 0.325, 0.1664, 0.5773], ["Ga", 0.5061, 0.4997, 0.5784], ["Ga", 0.665, 0.8313, 0.5766], ["Ga", 0.4949, 0.0058, 0.575], ["Ga", 0.6682, 0.3337, 0.5784], ["Ga", 0.8376, 0.6725, 0.5771], ["Ga", 0.8323, 0.1677, 0.574], ["N", 0.1681, 0.6714, 0.5647], ["N", 0.3272, 0.0019, 0.5632], ["N", 0.1609, 0.168, 0.5635], ["N", 0.3396, 0.5053, 0.5654], ["N", 0.5017, 0.8393, 0.5646], ["N", 0.4993, 0.3302, 0.5654], ["N", 0.6674, 0.6667, 0.5639], ["N", 0.8298, 0.9985, 0.5633], ["N", 0.6658, 0.1705, 0.5631], ["N", 0.833, 0.5014, 0.5652], ["N", 0.0007, 0.8399, 0.5641], ["N", 0.0003, 0.337, 0.5636], ["Ga", 0.1674, 0.668, 0.5244], ["Ga", 0.3316, 0.9999, 0.5237], ["Ga", 0.1655, 0.1661, 0.5238], ["Ga", 0.335, 0.5013, 0.5246], ["Ga", 0.5001, 0.8337, 0.5241], ["Ga", 0.4999, 0.3326, 0.5245], ["Ga", 0.6668, 0.6664, 0.5239], ["Ga", 0.8334, 0.999, 0.5236], ["Ga", 0.6663, 0.1675, 0.5233], ["Ga", 0.8331, 0.5, 0.5243], ["Ga", 0.0007, 0.8347, 0.5243], ["Ga", 0.0005, 0.3342, 0.5234], ["N", 0.0, 0.5, 0.5108], ["N", 0.1667, 0.8333, 0.5108], ["N", 0.0, 0.0, 0.5108], ["N", 0.1667, 0.3333, 0.5108], ["N", 0.3333, 0.6667, 0.5108], ["N", 0.3333, 0.1667, 0.5108], ["N", 0.5, 0.5, 0.5108], ["N", 0.6667, 0.8333, 0.5108], ["N", 0.5, 0.0, 0.5108], ["N", 0.6667, 0.3333, 0.5108], ["N", 0.8333, 0.6667, 0.5108], ["N", 0.8333, 0.1667, 0.5108], ["Ga", 0.0, 0.5, 0.4705], ["Ga", 0.1667, 0.8333, 0.4705], ["Ga", 0.0, 0.0, 0.4705], ["Ga", 0.1667, 0.3333, 0.4705], ["Ga", 0.3333, 0.6667, 0.4705], ["Ga", 0.3333, 0.1667, 0.4705], ["Ga", 0.5, 0.5, 0.4705], ["Ga", 0.6667, 0.8333, 0.4705], ["Ga", 0.5, 0.0, 0.4705], ["Ga", 0.6667, 0.3333, 0.4705], ["Ga", 0.8333, 0.6667, 0.4705], ["Ga", 0.8333, 0.1667, 0.4705], ["N", 0.1667, 0.6667, 0.4574], ["N", 0.3333, 1.0, 0.4574], ["N", 0.1667, 0.1667, 0.4574], ["N", 0.3333, 0.5, 0.4574], ["N", 0.5, 0.8333, 0.4574], ["N", 0.5, 0.3333, 0.4574], ["N", 0.6667, 0.6667, 0.4574], ["N", 0.8333, 1.0, 0.4574], ["N", 0.6667, 0.1667, 0.4574], ["N", 0.8333, 0.5, 0.4574], ["N", 0.0, 0.8333, 0.4574], ["N", 1.0, 0.3333, 0.4574], ["Ga", 0.1667, 0.6667, 0.4171], ["Ga", 0.3333, 1.0, 0.4171], ["Ga", 0.1667, 0.1667, 0.4171], ["Ga", 0.3333, 0.5, 0.4171], ["Ga", 0.5, 0.8333, 0.4171], ["Ga", 0.5, 0.3333, 0.4171], ["Ga", 0.6667, 0.6667, 0.4171], ["Ga", 0.8333, 1.0, 0.4171], ["Ga", 0.6667, 0.1667, 0.4171], ["Ga", 0.8333, 0.5, 0.4171], ["Ga", 0.0, 0.8333, 0.4171], ["Ga", 1.0, 0.3333, 0.4171], ["N", 0.0, 0.5, 0.4039], ["N", 0.1667, 0.8333, 0.4039], ["N", 0.0, 0.0, 0.4039], ["N", 0.1667, 0.3333, 0.4039], ["N", 0.3333, 0.6667, 0.4039], ["N", 0.3333, 0.1667, 0.4039], ["N", 0.5, 0.5, 0.4039], ["N", 0.6667, 0.8333, 0.4039], ["N", 0.5, 0.0, 0.4039], ["N", 0.6667, 0.3333, 0.4039], ["N", 0.8333, 0.6667, 0.4039], ["N", 0.8333, 0.1667, 0.4039], ["Ga", 0.0, 0.5, 0.3636], ["Ga", 0.1667, 0.8333, 0.3636], ["Ga", 0.0, 0.0, 0.3636], ["Ga", 0.1667, 0.3333, 0.3636], ["Ga", 0.3333, 0.6667, 0.3636], ["Ga", 0.3333, 0.1667, 0.3636], ["Ga", 0.5, 0.5, 0.3636], ["Ga", 0.6667, 0.8333, 0.3636], ["Ga", 0.5, 0.0, 0.3636], ["Ga", 0.6667, 0.3333, 0.3636], ["Ga", 0.8333, 0.6667, 0.3636], ["Ga", 0.8333, 0.1667, 0.3636], ["N", 0.1667, 0.6667, 0.3505], ["N", 0.3333, 1.0, 0.3505], ["N", 0.1667, 0.1667, 0.3505], ["N", 0.3333, 0.5, 0.3505], ["N", 0.5, 0.8333, 0.3505], ["N", 0.5, 0.3333, 0.3505], ["N", 0.6667, 0.6667, 0.3505], ["N", 0.8333, 1.0, 0.3505], ["N", 0.6667, 0.1667, 0.3505], ["N", 0.8333, 0.5, 0.3505], ["N", 0.0, 0.8333, 0.3505], ["N", 1.0, 0.3333, 0.3505], ["H", 0.3333, 1.0, 0.3295], ["H", 0.1667, 0.1667, 0.3295], ["H", 0.3333, 0.5, 0.3295], ["H", 0.5, 0.8333, 0.3295], ["H", 0.6667, 0.6667, 0.3295], ["H", 0.6667, 0.1667, 0.3295], ["H", 0.8333, 0.5, 0.3295], ["H", 0.0, 0.8333, 0.3295], ["H", 1.0, 0.3333, 0.3295], ["Ga", 0.9932, 0.4935, 0.0007], ["Ga", 0.1672, 0.8274, 0.9989], ["Ga", 0.9956, 0.994, 0.9996], ["Ga", 0.1645, 0.3268, 0.9984], ["Ga", 0.33, 0.6656, 0.0005], ["Ga", 0.3323, 0.1591, 0.999], ["Ga", 0.5011, 0.4999, 0.0024], ["Ga", 0.6691, 0.8331, 0.9989], ["Ga", 0.5041, 0.0001, 0.9994], ["Ga", 0.6595, 0.3303, 0.9991], ["Ga", 0.8353, 0.6658, 0.0014], ["Ga", 0.8344, 0.1688, 0.0014], ["N", 0.1629, 0.6607, 0.0131], ["N", 0.3341, 0.9938, 0.013], ["N", 0.1657, 0.162, 0.0119], ["N", 0.3299, 0.4979, 0.0123], ["N", 0.4998, 0.8302, 0.0121], ["N", 0.4935, 0.3286, 0.0134], ["N", 0.6687, 0.6686, 0.0136], ["N", 0.8331, 0.9998, 0.0134], ["N", 0.6659, 0.168, 0.0137], ["N", 0.8269, 0.4951, 0.0139], ["N", 0.003, 0.8313, 0.0135], ["N", 0.0041, 0.3328, 0.0133], ["Ga", 0.166, 0.6663, 0.0534], ["Ga", 0.3335, 0.999, 0.053], ["Ga", 0.1668, 0.1661, 0.0527], ["Ga", 0.3321, 0.4995, 0.0532], ["Ga", 0.5006, 0.8335, 0.0529], ["Ga", 0.4994, 0.3319, 0.0535], ["Ga", 0.6676, 0.6679, 0.0537], ["Ga", 0.8336, 0.9999, 0.0533], ["Ga", 0.6664, 0.1672, 0.0534], ["Ga", 0.832, 0.499, 0.0536], ["Ga", 0.001, 0.8333, 0.0534], ["Ga", 0.001, 0.3335, 0.0534], ["N", 0.0, 0.5, 0.0666], ["N", 0.1667, 0.8333, 0.0666], ["N", 0.0, 0.0, 0.0666], ["N", 0.1667, 0.3333, 0.0666], ["N", 0.3333, 0.6667, 0.0666], ["N", 0.3333, 0.1667, 0.0666], ["N", 0.5, 0.5, 0.0666], ["N", 0.6667, 0.8333, 0.0666], ["N", 0.5, 0.0, 0.0666], ["N", 0.6667, 0.3333, 0.0666], ["N", 0.8333, 0.6667, 0.0666], ["N", 0.8333, 0.1667, 0.0666], ["Ga", 0.0, 0.5, 0.1069], ["Ga", 0.1667, 0.8333, 0.1069], ["Ga", 0.0, 0.0, 0.1069], ["Ga", 0.1667, 0.3333, 0.1069], ["Ga", 0.3333, 0.6667, 0.1069], ["Ga", 0.3333, 0.1667, 0.1069], ["Ga", 0.5, 0.5, 0.1069], ["Ga", 0.6667, 0.8333, 0.1069], ["Ga", 0.5, 0.0, 0.1069], ["Ga", 0.6667, 0.3333, 0.1069], ["Ga", 0.8333, 0.6667, 0.1069], ["Ga", 0.8333, 0.1667, 0.1069], ["N", 0.1667, 0.6667, 0.1201], ["N", 0.3333, 1.0, 0.1201], ["N", 0.1667, 0.1667, 0.1201], ["N", 0.3333, 0.5, 0.1201], ["N", 0.5, 0.8333, 0.1201], ["N", 0.5, 0.3333, 0.1201], ["N", 0.6667, 0.6667, 0.1201], ["N", 0.8333, 1.0, 0.1201], ["N", 0.6667, 0.1667, 0.1201], ["N", 0.8333, 0.5, 0.1201], ["N", 0.0, 0.8333, 0.1201], ["N", 1.0, 0.3333, 0.1201], ["Ga", 0.1667, 0.6667, 0.1604], ["Ga", 0.3333, 1.0, 0.1604], ["Ga", 0.1667, 0.1667, 0.1604], ["Ga", 0.3333, 0.5, 0.1604], ["Ga", 0.5, 0.8333, 0.1604], ["Ga", 0.5, 0.3333, 0.1604], ["Ga", 0.6667, 0.6667, 0.1604], ["Ga", 0.8333, 1.0, 0.1604], ["Ga", 0.6667, 0.1667, 0.1604], ["Ga", 0.8333, 0.5, 0.1604], ["Ga", 0.0, 0.8333, 0.1604], ["Ga", 1.0, 0.3333, 0.1604], ["N", 0.0, 0.5, 0.1735], ["N", 0.1667, 0.8333, 0.1735], ["N", 0.0, 0.0, 0.1735], ["N", 0.1667, 0.3333, 0.1735], ["N", 0.3333, 0.6667, 0.1735], ["N", 0.3333, 0.1667, 0.1735], ["N", 0.5, 0.5, 0.1735], ["N", 0.6667, 0.8333, 0.1735], ["N", 0.5, 0.0, 0.1735], ["N", 0.6667, 0.3333, 0.1735], ["N", 0.8333, 0.6667, 0.1735], ["N", 0.8333, 0.1667, 0.1735], ["Ga", 0.0, 0.5, 0.2138], ["Ga", 0.1667, 0.8333, 0.2138], ["Ga", 0.0, 0.0, 0.2138], ["Ga", 0.1667, 0.3333, 0.2138], ["Ga", 0.3333, 0.6667, 0.2138], ["Ga", 0.3333, 0.1667, 0.2138], ["Ga", 0.5, 0.5, 0.2138], ["Ga", 0.6667, 0.8333, 0.2138], ["Ga", 0.5, 0.0, 0.2138], ["Ga", 0.6667, 0.3333, 0.2138], ["Ga", 0.8333, 0.6667, 0.2138], ["Ga", 0.8333, 0.1667, 0.2138], ["N", 0.1667, 0.6667, 0.227], ["N", 0.3333, 1.0, 0.227], ["N", 0.1667, 0.1667, 0.227], ["N", 0.3333, 0.5, 0.227], ["N", 0.5, 0.8333, 0.227], ["N", 0.5, 0.3333, 0.227], ["N", 0.6667, 0.6667, 0.227], ["N", 0.8333, 1.0, 0.227], ["N", 0.6667, 0.1667, 0.227], ["N", 0.8333, 0.5, 0.227], ["N", 0.0, 0.8333, 0.227], ["N", 1.0, 0.3333, 0.227], ["H", 0.3333, 1.0, 0.248], ["H", 0.1667, 0.1667, 0.248], ["H", 0.3333, 0.5, 0.248], ["H", 0.5, 0.8333, 0.248], ["H", 0.6667, 0.6667, 0.248], ["H", 0.6667, 0.1667, 0.248], ["H", 0.8333, 0.5, 0.248], ["H", 0.0, 0.8333, 0.248], ["H", 1.0, 0.3333, 0.248], ["N", 0.9305, 0.8107, 0.8166], ["Ga", 0.9902, 0.8433, 0.7322], ["Ga", 0.5159, 0.5541, 0.8949], ["O", 0.3286, 0.1179, 0.9613], ["Ga", 0.8096, 0.3344, 0.9449], ["Ga", 0.498, 0.1478, 0.9429], ["Ga", 0.8605, 0.9962, 0.7168], ["N", 0.1293, 0.9206, 0.7595], ["N", 0.6842, 0.6435, 0.917], ["N", 0.9651, 0.6848, 0.7134], ["N", 0.6382, 0.3302, 0.9593], ["N", 0.163, 0.8071, 0.9594], ["Ga", 0.7326, 0.6752, 0.8191], ["O", 0.393, 0.5139, 0.7099], ["O", 0.8035, 0.1424, 0.6114], ["O", 0.291, 0.1667, 0.6146], ["Ga", 0.1525, 0.0937, 0.6884], ["Ga", 0.2487, 0.1594, 0.7742], ["Ga", 0.7903, 0.5889, 0.893], ["O", 0.6723, 0.6468, 0.7122], ["O", 0.3574, 0.7305, 0.8307], ["Ga", 0.3559, 0.9305, 0.8891], ["Ga", 0.6675, 0.7236, 0.7477], ["Ga", 0.8705, 0.4435, 0.6388], ["O", 0.9848, 0.5955, 0.7704], ["O", 0.4188, 0.2562, 0.8462], ["Ga", 0.5468, 0.9607, 0.6856], ["Ga", 0.8783, 0.9618, 0.8344], ["Ga", 0.8306, 0.6544, 0.6874], ["Ga", 0.0498, 0.3395, 0.6838], ["O", 0.4129, 0.0023, 0.8225], ["N", 0.3373, 0.668, 0.6173], ["O", 0.9718, 0.3136, 0.7714], ["O", 0.9264, 0.1882, 0.7194], ["O", 0.6404, 0.3814, 0.7622], ["O", 0.1581, 0.9968, 0.6573], ["Ga", 0.2155, 0.5403, 0.8334], ["O", 0.8273, 0.4961, 0.921], ["O", 0.8316, 0.6637, 0.9629], ["Si", 0.2482, 0.7356, 0.9391], ["O", 0.5388, 0.777, 0.7505], ["O", 0.6943, 0.8622, 0.9611], ["Ga", 0.5945, 0.2104, 0.7724], ["Ga", 0.0377, 0.7833, 0.7868], ["O", 0.1823, 0.0947, 0.9164], ["O", 0.6033, 0.4533, 0.8786], ["O", 0.4132, 0.9117, 0.7298], ["O", 0.8622, 0.6929, 0.6148], ["N", 0.6085, 0.1553, 0.6971], ["Ga", 0.185, 0.5027, 0.6291], ["Si", 0.5284, 0.5192, 0.6975], ["O", 0.532, 0.3783, 0.7037], ["O", 0.6671, 0.0074, 0.6526], ["Ga", 0.2983, 0.9795, 0.7404], ["Ga", 0.3036, 0.0644, 0.8383], ["Ga", 0.0404, 0.7792, 0.8448], ["O", 0.8893, 0.3254, 0.6656], ["Ga", 0.9834, 0.5423, 0.7308], ["Ga", 0.3114, 0.3125, 0.8239], ["O", 0.8399, 0.1896, 0.964], ["O", 0.8406, 0.7808, 0.6604], ["O", 0.3746, 0.3533, 0.7882], ["Si", 0.8999, 0.0906, 0.8912], ["O", 0.1627, 0.3393, 0.6141], ["Ga", 0.7369, 0.1589, 0.7249], ["Ga", 0.5359, 0.8029, 0.8562], ["Ga", 0.9821, 0.6418, 0.9412], ["O", 0.3984, 0.1217, 0.7664], ["Ga", 0.6978, 0.6772, 0.6335], ["N", 0.6361, 0.4813, 0.8237], ["O", 0.3709, 0.8444, 0.9197], ["N", 0.2002, 0.9269, 0.8668], ["O", 0.537, 0.0176, 0.9615], ["Ga", 0.0063, 0.8638, 0.634], ["O", 0.4607, 0.113, 0.9046], ["O", 0.1202, 0.6297, 0.9202], ["O", 0.1659, 0.8652, 0.6161], ["O", 0.8039, 0.9794, 0.9165], ["O", 0.7093, 0.1768, 0.9216], ["O", 0.3495, 0.4311, 0.9153], ["O", 0.4796, 0.0429, 0.6117], ["Ga", 0.3216, 0.0349, 0.636], ["O", 0.5535, 0.5486, 0.6638], ["O", 0.4589, 0.2178, 0.656], ["O", 0.3163, 0.6548, 0.9596], ["O", 0.5171, 0.949, 0.871], ["O", 0.5107, 0.5213, 0.9645], ["O", 0.8229, 0.3665, 0.7241], ["O", 0.6593, 0.6416, 0.7808], ["Ga", 0.7816, 0.2055, 0.8382], ["O", 0.9084, 0.6439, 0.865], ["Ga", 0.2919, 0.5928, 0.6987], ["O", 0.0248, 0.2313, 0.9052], ["O", 0.4524, 0.6485, 0.8762], ["O", 0.2914, 0.0826, 0.7094], ["Ga", 0.7089, 0.0297, 0.9448], ["O", 0.0403, 0.4885, 0.8247], ["O", 0.1506, 0.2024, 0.7499], ["O", 0.2592, 0.4142, 0.8428], ["N", 0.1256, 0.228, 0.6711], ["O", 0.3886, 0.943, 0.6602], ["O", 0.4274, 0.7581, 0.6812], ["O", 0.5787, 0.5041, 0.6142], ["Ga", 0.8042, 0.9943, 0.6303], ["Ga", 0.1476, 0.9694, 0.9465], ["Ga", 0.6349, 0.1472, 0.8863], ["Ga", 0.3524, 0.5089, 0.9492], ["O", 0.9905, 0.9576, 0.7035], ["Ga", 0.8136, 0.1461, 0.7848], ["O", 0.6765, 0.8168, 0.6155], ["O", 0.165, 0.7822, 0.8133], ["O", 0.206, 0.1183, 0.8135], ["O", 0.0171, 0.5008, 0.6157], ["O", 0.9831, 0.825, 0.9185], ["Ga", 0.1427, 0.1804, 0.634], ["N", 0.8402, 0.0955, 0.8186], ["O", 0.6982, 0.3211, 0.6185], ["Si", 0.3358, 0.8443, 0.8115], ["Ga", 0.1785, 0.2585, 0.9231], ["O", 0.3944, 0.8478, 0.7811], ["O", 0.9602, 0.484, 0.9636], ["O", 0.762, 0.2829, 0.7998], ["N", 0.6728, 0.2685, 0.8561], ["Si", 0.5947, 0.366, 0.85], ["Ga", 0.8191, 0.8278, 0.9369], ["Si", 0.5049, 0.8982, 0.7551], ["N", 0.9794, 0.0141, 0.6186], ["Ga", 0.0868, 0.3204, 0.7426], ["Ga", 0.6657, 0.5108, 0.946], ["Ga", 0.3741, 0.7852, 0.6458], ["O", 0.1784, 0.5154, 0.6663], ["O", 0.8434, 0.8774, 0.7463], ["Ga", 0.6489, 0.1335, 0.6293], ["O", 0.9929, 0.971, 0.962], ["O", 0.1971, 0.3386, 0.9597], ["N", 0.1182, 0.4775, 0.7194], ["Ga", 0.7552, 0.3429, 0.6886], ["N", 0.7633, 0.4837, 0.6644], ["O", 0.7983, 0.1305, 0.8737], ["O", 0.6851, 0.8029, 0.8371], ["Ga", 0.0723, 0.9598, 0.8896], ["Ga", 0.4639, 0.1967, 0.6944], ["N", 0.9572, 0.0057, 0.8699], ["Ga", 0.5746, 0.3997, 0.6456], ["O", 0.688, 0.9703, 0.7096], ["Ga", 0.5701, 0.449, 0.7869], ["Ga", 0.9424, 0.4423, 0.7924], ["N", 0.6497, 0.0749, 0.7606]]}, "structure_after_r2scan": {"lattice_angstrom": [[9.567, 5.524, 0.0], [-9.567, 5.524, 0.0], [0.0, 0.0, 48.59]], "sites_fractional": [["Ga", 0.0028, 0.5027, 0.5773], ["Ga", 0.1655, 0.8368, 0.5787], ["Ga", 0.9962, 0.0031, 0.5789], ["Ga", 0.1684, 0.3358, 0.5763], ["Ga", 0.338, 0.6739, 0.5796], ["Ga", 0.3263, 0.1658, 0.5777], ["Ga", 0.5071, 0.4987, 0.579], ["Ga", 0.6657, 0.83, 0.577], ["Ga", 0.4955, 0.005, 0.5754], ["Ga", 0.6692, 0.3328, 0.5788], ["Ga", 0.8382, 0.6713, 0.5774], ["Ga", 0.8326, 0.1662, 0.5744], ["N", 0.1684, 0.6702, 0.565], ["N", 0.3279, 0.0013, 0.5634], ["N", 0.162, 0.1675, 0.5638], ["N", 0.3405, 0.5043, 0.5657], ["N", 0.5022, 0.8382, 0.5649], ["N", 0.5006, 0.3298, 0.5655], ["N", 0.6679, 0.6657, 0.5641], ["N", 0.8303, 0.9973, 0.5635], ["N", 0.6665, 0.1697, 0.5632], ["N", 0.8339, 0.5004, 0.5654], ["N", 0.0013, 0.839, 0.5643], ["N", 0.0008, 0.3358, 0.5638], ["Ga", 0.1673, 0.668, 0.5247], ["Ga", 0.3315, 0.9999, 0.5239], ["Ga", 0.1655, 0.1661, 0.524], ["Ga", 0.3351, 0.5013, 0.5249], ["Ga", 0.5002, 0.8337, 0.5244], ["Ga", 0.5, 0.3326, 0.5247], ["Ga", 0.6668, 0.6664, 0.5241], ["Ga", 0.8335, 0.9989, 0.5238], ["Ga", 0.6663, 0.1675, 0.5235], ["Ga", 0.8331, 0.4999, 0.5245], ["Ga", 0.0008, 0.8348, 0.5244], ["Ga", 0.0006, 0.3342, 0.5237], ["N", 0.0, 0.5, 0.5108], ["N", 0.1667, 0.8333, 0.5108], ["N", 0.0, 0.0, 0.5108], ["N", 0.1667, 0.3333, 0.5108], ["N", 0.3333, 0.6667, 0.5108], ["N", 0.3333, 0.1667, 0.5108], ["N", 0.5, 0.5, 0.5108], ["N", 0.6667, 0.8333, 0.5108], ["N", 0.5, 0.0, 0.5108], ["N", 0.6667, 0.3333, 0.5108], ["N", 0.8333, 0.6667, 0.5108], ["N", 0.8333, 0.1667, 0.5108], ["Ga", 0.0, 0.5, 0.4705], ["Ga", 0.1667, 0.8333, 0.4705], ["Ga", 0.0, 0.0, 0.4705], ["Ga", 0.1667, 0.3333, 0.4705], ["Ga", 0.3333, 0.6667, 0.4705], ["Ga", 0.3333, 0.1667, 0.4705], ["Ga", 0.5, 0.5, 0.4705], ["Ga", 0.6667, 0.8333, 0.4705], ["Ga", 0.5, 0.0, 0.4705], ["Ga", 0.6667, 0.3333, 0.4705], ["Ga", 0.8333, 0.6667, 0.4705], ["Ga", 0.8333, 0.1667, 0.4705], ["N", 0.1667, 0.6667, 0.4574], ["N", 0.3333, 1.0, 0.4574], ["N", 0.1667, 0.1667, 0.4574], ["N", 0.3333, 0.5, 0.4574], ["N", 0.5, 0.8333, 0.4574], ["N", 0.5, 0.3333, 0.4574], ["N", 0.6667, 0.6667, 0.4574], ["N", 0.8333, 1.0, 0.4574], ["N", 0.6667, 0.1667, 0.4574], ["N", 0.8333, 0.5, 0.4574], ["N", 0.0, 0.8333, 0.4574], ["N", 1.0, 0.3333, 0.4574], ["Ga", 0.1667, 0.6667, 0.4171], ["Ga", 0.3333, 1.0, 0.4171], ["Ga", 0.1667, 0.1667, 0.4171], ["Ga", 0.3333, 0.5, 0.4171], ["Ga", 0.5, 0.8333, 0.4171], ["Ga", 0.5, 0.3333, 0.4171], ["Ga", 0.6667, 0.6667, 0.4171], ["Ga", 0.8333, 1.0, 0.4171], ["Ga", 0.6667, 0.1667, 0.4171], ["Ga", 0.8333, 0.5, 0.4171], ["Ga", 0.0, 0.8333, 0.4171], ["Ga", 1.0, 0.3333, 0.4171], ["N", 0.0, 0.5, 0.4039], ["N", 0.1667, 0.8333, 0.4039], ["N", 0.0, 0.0, 0.4039], ["N", 0.1667, 0.3333, 0.4039], ["N", 0.3333, 0.6667, 0.4039], ["N", 0.3333, 0.1667, 0.4039], ["N", 0.5, 0.5, 0.4039], ["N", 0.6667, 0.8333, 0.4039], ["N", 0.5, 0.0, 0.4039], ["N", 0.6667, 0.3333, 0.4039], ["N", 0.8333, 0.6667, 0.4039], ["N", 0.8333, 0.1667, 0.4039], ["Ga", 0.0, 0.5, 0.3636], ["Ga", 0.1667, 0.8333, 0.3636], ["Ga", 0.0, 0.0, 0.3636], ["Ga", 0.1667, 0.3333, 0.3636], ["Ga", 0.3333, 0.6667, 0.3636], ["Ga", 0.3333, 0.1667, 0.3636], ["Ga", 0.5, 0.5, 0.3636], ["Ga", 0.6667, 0.8333, 0.3636], ["Ga", 0.5, 0.0, 0.3636], ["Ga", 0.6667, 0.3333, 0.3636], ["Ga", 0.8333, 0.6667, 0.3636], ["Ga", 0.8333, 0.1667, 0.3636], ["N", 0.1667, 0.6667, 0.3505], ["N", 0.3333, 1.0, 0.3505], ["N", 0.1667, 0.1667, 0.3505], ["N", 0.3333, 0.5, 0.3505], ["N", 0.5, 0.8333, 0.3505], ["N", 0.5, 0.3333, 0.3505], ["N", 0.6667, 0.6667, 0.3505], ["N", 0.8333, 1.0, 0.3505], ["N", 0.6667, 0.1667, 0.3505], ["N", 0.8333, 0.5, 0.3505], ["N", 0.0, 0.8333, 0.3505], ["N", 1.0, 0.3333, 0.3505], ["H", 0.3333, 1.0, 0.3295], ["H", 0.1667, 0.1667, 0.3295], ["H", 0.3333, 0.5, 0.3295], ["H", 0.5, 0.8333, 0.3295], ["H", 0.6667, 0.6667, 0.3295], ["H", 0.6667, 0.1667, 0.3295], ["H", 0.8333, 0.5, 0.3295], ["H", 0.0, 0.8333, 0.3295], ["H", 1.0, 0.3333, 0.3295], ["Ga", 0.9946, 0.4946, 0.0006], ["Ga", 0.1687, 0.8288, 0.999], ["Ga", 0.9968, 0.995, 0.9998], ["Ga", 0.1661, 0.328, 0.9986], ["Ga", 0.3312, 0.6667, 0.0006], ["Ga", 0.3337, 0.1603, 0.9992], ["Ga", 0.5026, 0.501, 0.0024], ["Ga", 0.6704, 0.8341, 0.9989], ["Ga", 0.5055, 0.0013, 0.9995], ["Ga", 0.6609, 0.3312, 0.999], ["Ga", 0.8367, 0.6668, 0.0014], ["Ga", 0.8355, 0.1695, 0.0014], ["N", 0.1641, 0.6618, 0.0132], ["N", 0.3357, 0.9952, 0.0131], ["N", 0.167, 0.1631, 0.012], ["N", 0.3316, 0.4993, 0.0124], ["N", 0.5011, 0.8312, 0.0121], ["N", 0.4951, 0.3298, 0.0134], ["N", 0.6701, 0.6696, 0.0137], ["N", 0.8343, 0.0007, 0.0134], ["N", 0.6674, 0.1691, 0.0138], ["N", 0.8284, 0.4962, 0.0139], ["N", 0.0042, 0.8322, 0.0135], ["N", 0.0052, 0.3338, 0.0133], ["Ga", 0.166, 0.6664, 0.0533], ["Ga", 0.3337, 0.9992, 0.053], ["Ga", 0.1669, 0.1662, 0.0527], ["Ga", 0.3321, 0.4995, 0.0532], ["Ga", 0.5006, 0.8337, 0.0529], ["Ga", 0.4994, 0.3319, 0.0534], ["Ga", 0.6678, 0.668, 0.0536], ["Ga", 0.8336, 1.0, 0.0533], ["Ga", 0.6664, 0.1673, 0.0534], ["Ga", 0.832, 0.499, 0.0535], ["Ga", 0.001, 0.8334, 0.0534], ["Ga", 0.0011, 0.3336, 0.0533], ["N", 0.0, 0.5, 0.0666], ["N", 0.1667, 0.8333, 0.0666], ["N", 0.0, 0.0, 0.0666], ["N", 0.1667, 0.3333, 0.0666], ["N", 0.3333, 0.6667, 0.0666], ["N", 0.3333, 0.1667, 0.0666], ["N", 0.5, 0.5, 0.0666], ["N", 0.6667, 0.8333, 0.0666], ["N", 0.5, 0.0, 0.0666], ["N", 0.6667, 0.3333, 0.0666], ["N", 0.8333, 0.6667, 0.0666], ["N", 0.8333, 0.1667, 0.0666], ["Ga", 0.0, 0.5, 0.1069], ["Ga", 0.1667, 0.8333, 0.1069], ["Ga", 0.0, 0.0, 0.1069], ["Ga", 0.1667, 0.3333, 0.1069], ["Ga", 0.3333, 0.6667, 0.1069], ["Ga", 0.3333, 0.1667, 0.1069], ["Ga", 0.5, 0.5, 0.1069], ["Ga", 0.6667, 0.8333, 0.1069], ["Ga", 0.5, 0.0, 0.1069], ["Ga", 0.6667, 0.3333, 0.1069], ["Ga", 0.8333, 0.6667, 0.1069], ["Ga", 0.8333, 0.1667, 0.1069], ["N", 0.1667, 0.6667, 0.1201], ["N", 0.3333, 1.0, 0.1201], ["N", 0.1667, 0.1667, 0.1201], ["N", 0.3333, 0.5, 0.1201], ["N", 0.5, 0.8333, 0.1201], ["N", 0.5, 0.3333, 0.1201], ["N", 0.6667, 0.6667, 0.1201], ["N", 0.8333, 1.0, 0.1201], ["N", 0.6667, 0.1667, 0.1201], ["N", 0.8333, 0.5, 0.1201], ["N", 0.0, 0.8333, 0.1201], ["N", 1.0, 0.3333, 0.1201], ["Ga", 0.1667, 0.6667, 0.1604], ["Ga", 0.3333, 1.0, 0.1604], ["Ga", 0.1667, 0.1667, 0.1604], ["Ga", 0.3333, 0.5, 0.1604], ["Ga", 0.5, 0.8333, 0.1604], ["Ga", 0.5, 0.3333, 0.1604], ["Ga", 0.6667, 0.6667, 0.1604], ["Ga", 0.8333, 1.0, 0.1604], ["Ga", 0.6667, 0.1667, 0.1604], ["Ga", 0.8333, 0.5, 0.1604], ["Ga", 0.0, 0.8333, 0.1604], ["Ga", 1.0, 0.3333, 0.1604], ["N", 0.0, 0.5, 0.1735], ["N", 0.1667, 0.8333, 0.1735], ["N", 0.0, 0.0, 0.1735], ["N", 0.1667, 0.3333, 0.1735], ["N", 0.3333, 0.6667, 0.1735], ["N", 0.3333, 0.1667, 0.1735], ["N", 0.5, 0.5, 0.1735], ["N", 0.6667, 0.8333, 0.1735], ["N", 0.5, 0.0, 0.1735], ["N", 0.6667, 0.3333, 0.1735], ["N", 0.8333, 0.6667, 0.1735], ["N", 0.8333, 0.1667, 0.1735], ["Ga", 0.0, 0.5, 0.2138], ["Ga", 0.1667, 0.8333, 0.2138], ["Ga", 0.0, 0.0, 0.2138], ["Ga", 0.1667, 0.3333, 0.2138], ["Ga", 0.3333, 0.6667, 0.2138], ["Ga", 0.3333, 0.1667, 0.2138], ["Ga", 0.5, 0.5, 0.2138], ["Ga", 0.6667, 0.8333, 0.2138], ["Ga", 0.5, 0.0, 0.2138], ["Ga", 0.6667, 0.3333, 0.2138], ["Ga", 0.8333, 0.6667, 0.2138], ["Ga", 0.8333, 0.1667, 0.2138], ["N", 0.1667, 0.6667, 0.227], ["N", 0.3333, 1.0, 0.227], ["N", 0.1667, 0.1667, 0.227], ["N", 0.3333, 0.5, 0.227], ["N", 0.5, 0.8333, 0.227], ["N", 0.5, 0.3333, 0.227], ["N", 0.6667, 0.6667, 0.227], ["N", 0.8333, 1.0, 0.227], ["N", 0.6667, 0.1667, 0.227], ["N", 0.8333, 0.5, 0.227], ["N", 0.0, 0.8333, 0.227], ["N", 1.0, 0.3333, 0.227], ["H", 0.3333, 1.0, 0.248], ["H", 0.1667, 0.1667, 0.248], ["H", 0.3333, 0.5, 0.248], ["H", 0.5, 0.8333, 0.248], ["H", 0.6667, 0.6667, 0.248], ["H", 0.6667, 0.1667, 0.248], ["H", 0.8333, 0.5, 0.248], ["H", 0.0, 0.8333, 0.248], ["H", 1.0, 0.3333, 0.248], ["N", 0.9329, 0.8124, 0.8172], ["Ga", 0.9905, 0.8415, 0.7328], ["Ga", 0.5177, 0.5556, 0.8951], ["O", 0.3301, 0.1189, 0.9616], ["Ga", 0.8113, 0.3358, 0.9448], ["Ga", 0.4997, 0.1489, 0.9432], ["Ga", 0.8615, 0.9941, 0.7174], ["N", 0.1302, 0.92, 0.7599], ["N", 0.686, 0.6455, 0.9171], ["N", 0.9643, 0.6817, 0.7142], ["N", 0.6404, 0.3316, 0.9593], ["N", 0.1634, 0.8078, 0.9596], ["Ga", 0.7345, 0.676, 0.8196], ["O", 0.3932, 0.5113, 0.7103], ["O", 0.8028, 0.1386, 0.6117], ["O", 0.2915, 0.1644, 0.6149], ["Ga", 0.1529, 0.0913, 0.689], ["Ga", 0.2504, 0.159, 0.7749], ["Ga", 0.7917, 0.5897, 0.8931], ["O", 0.6724, 0.6457, 0.7129], ["O", 0.3596, 0.7329, 0.8311], ["Ga", 0.3578, 0.9321, 0.8894], ["Ga", 0.6673, 0.7231, 0.7484], ["Ga", 0.8711, 0.4414, 0.6394], ["O", 0.9864, 0.5955, 0.7709], ["O", 0.4215, 0.2572, 0.847], ["Ga", 0.5479, 0.9591, 0.6863], ["Ga", 0.8798, 0.9626, 0.8348], ["Ga", 0.83, 0.6514, 0.6881], ["Ga", 0.0506, 0.3372, 0.6845], ["O", 0.4145, 0.0046, 0.823], ["N", 0.3372, 0.6657, 0.6179], ["O", 0.9749, 0.3138, 0.7721], ["O", 0.928, 0.1863, 0.7201], ["O", 0.6443, 0.3821, 0.7628], ["O", 0.1594, 0.9954, 0.6577], ["Ga", 0.2199, 0.5416, 0.8329], ["O", 0.8287, 0.497, 0.9211], ["O", 0.8328, 0.6648, 0.963], ["Si", 0.2494, 0.7369, 0.9393], ["O", 0.5391, 0.7773, 0.7512], ["O", 0.6961, 0.8632, 0.9612], ["Ga", 0.5966, 0.2108, 0.7731], ["Ga", 0.0385, 0.7834, 0.7872], ["O", 0.1848, 0.097, 0.9167], ["O", 0.6048, 0.4551, 0.8791], ["O", 0.4146, 0.9127, 0.7305], ["O", 0.8631, 0.6925, 0.615], ["N", 0.6097, 0.1539, 0.6976], ["Ga", 0.1849, 0.5005, 0.6299], ["Si", 0.5295, 0.5175, 0.6981], ["O", 0.5336, 0.377, 0.7043], ["O", 0.6669, 0.0048, 0.6531], ["Ga", 0.3001, 0.9806, 0.7412], ["Ga", 0.3054, 0.0657, 0.8392], ["Ga", 0.0426, 0.7816, 0.8453], ["O", 0.8907, 0.324, 0.6662], ["Ga", 0.9837, 0.5394, 0.7314], ["Ga", 0.3153, 0.3126, 0.8242], ["O", 0.8396, 0.19, 0.964], ["O", 0.8422, 0.7788, 0.661], ["O", 0.377, 0.353, 0.7886], ["Si", 0.9027, 0.0929, 0.8915], ["O", 0.1631, 0.3375, 0.6146], ["Ga", 0.738, 0.1566, 0.7254], ["Ga", 0.5379, 0.804, 0.8565], ["Ga", 0.9833, 0.6429, 0.9412], ["O", 0.4004, 0.122, 0.7673], ["Ga", 0.6991, 0.6756, 0.6342], ["N", 0.6381, 0.482, 0.8242], ["O", 0.3722, 0.8457, 0.92], ["N", 0.2019, 0.9273, 0.8674], ["O", 0.5386, 0.0187, 0.9618], ["Ga", 0.0071, 0.863, 0.6346], ["O", 0.4618, 0.1141, 0.905], ["O", 0.1218, 0.6306, 0.9205], ["O", 0.1667, 0.8652, 0.6163], ["O", 0.8064, 0.9811, 0.9166], ["O", 0.7101, 0.1774, 0.9218], ["O", 0.3513, 0.4326, 0.9154], ["O", 0.4814, 0.0422, 0.6121], ["Ga", 0.3231, 0.0337, 0.6365], ["O", 0.5554, 0.5475, 0.6644], ["O", 0.4606, 0.2166, 0.6565], ["O", 0.3169, 0.6557, 0.9598], ["O", 0.5184, 0.9493, 0.8714], ["O", 0.5128, 0.523, 0.9646], ["O", 0.823, 0.3641, 0.7246], ["O", 0.6605, 0.6415, 0.7814], ["Ga", 0.7835, 0.207, 0.8388], ["O", 0.9106, 0.6452, 0.8653], ["Ga", 0.2921, 0.5901, 0.6993], ["O", 0.0265, 0.2331, 0.906], ["O", 0.4534, 0.6499, 0.8766], ["O", 0.2926, 0.0815, 0.71], ["Ga", 0.7097, 0.03, 0.9446], ["O", 0.0446, 0.4895, 0.8245], ["O", 0.1533, 0.2016, 0.7503], ["O", 0.2625, 0.4155, 0.8426], ["N", 0.1247, 0.2248, 0.6716], ["O", 0.3895, 0.9407, 0.6605], ["O", 0.4276, 0.756, 0.682], ["O", 0.5795, 0.5028, 0.6148], ["Ga", 0.8052, 0.9924, 0.6309], ["Ga", 0.1493, 0.9707, 0.9466], ["Ga", 0.636, 0.1475, 0.8865], ["Ga", 0.3549, 0.5111, 0.9492], ["O", 0.9906, 0.9547, 0.7039], ["Ga", 0.8154, 0.1474, 0.7854], ["O", 0.6786, 0.8151, 0.6158], ["O", 0.1666, 0.7841, 0.8138], ["O", 0.2071, 0.1178, 0.8142], ["O", 0.0173, 0.4984, 0.6161], ["O", 0.9856, 0.8267, 0.9188], ["Ga", 0.1437, 0.1789, 0.6346], ["N", 0.8408, 0.0958, 0.8193], ["O", 0.6999, 0.3192, 0.6187], ["Si", 0.3373, 0.8467, 0.8121], ["Ga", 0.1808, 0.2604, 0.9234], ["O", 0.3957, 0.8496, 0.7817], ["O", 0.9616, 0.4855, 0.9636], ["O", 0.7639, 0.2834, 0.8005], ["N", 0.6756, 0.2706, 0.8567], ["Si", 0.5972, 0.3676, 0.8506], ["Ga", 0.8204, 0.8287, 0.9368], ["Si", 0.5063, 0.8994, 0.7558], ["N", 0.9804, 0.0129, 0.619], ["Ga", 0.0883, 0.3186, 0.7432], ["Ga", 0.6677, 0.5122, 0.9459], ["Ga", 0.374, 0.7817, 0.6467], ["O", 0.1782, 0.5138, 0.6669], ["O", 0.8439, 0.8757, 0.7469], ["Ga", 0.65, 0.1317, 0.6299], ["O", 0.9942, 0.9704, 0.9623], ["O", 0.1999, 0.3412, 0.96], ["N", 0.119, 0.4752, 0.7199], ["Ga", 0.7564, 0.341, 0.6892], ["N", 0.7642, 0.4816, 0.6651], ["O", 0.8009, 0.1329, 0.8743], ["O", 0.6872, 0.8031, 0.8378], ["Ga", 0.075, 0.9621, 0.8899], ["Ga", 0.4652, 0.1954, 0.695], ["N", 0.9604, 0.0086, 0.8702], ["Ga", 0.5761, 0.3987, 0.6463], ["O", 0.6895, 0.9685, 0.71], ["Ga", 0.5724, 0.449, 0.7874], ["Ga", 0.9436, 0.4416, 0.7927], ["N", 0.6513, 0.0754, 0.7612]]}, "definitions": "The barrier for holes is the channel's valence edge less the insulator's, and that for electrons is the insulator's conduction edge less the channel's. By our own rule, the glass's valence edge passes over one filled level for every 20 anions, which in oxides usually puts it 0.2 to 0.7 eV under the highest, and with nitrogen can put it further. Its conduction edge passes over up to as many empty levels that are spread over fewer than ten atoms.", "notes_on_the_results": {"known_limit": "Against 12 measured cases on GaN and SiC, ten of this method's conduction edges were within about 0.8 eV, as often high as low. MgO's was about 3 eV too low, and that of an oxide of Al and Ti 1.5 eV too high. So a change in the barrier for electrons between insulators was no better than predicting none. "}, "run_times": ["r²SCAN and HSE06 on the channel's crystal (4 atoms): 11 s on 16 vCPUs (Intel Xeon).", "melt, quench and vibrations of the glass with PET-MAD, 6 runs (125 atoms): 1,609 to 3,774 s each on 4 vCPUs (AMD EPYC, Intel Xeon).", "r²SCAN relaxation of the glass in the DFT code, 6 runs (125 atoms): 182 to 498 s each on 16 vCPUs (AMD EPYC, Intel Xeon).", "levels of the glass in the DFT code, once with HSE06 and twice with dielectric-dependent PBE0, 6 runs (125 atoms): 555 to 906 s each on 16 vCPUs (AMD EPYC, Intel Xeon).", "melt and quench of the insulator on the channel with PET-MAD, 10 runs (316 atoms): 1,056 to 1,974 s each on 16 vCPUs (AMD EPYC, Intel Xeon).", "r²SCAN relaxation of the stack in the DFT code, 10 runs (406 atoms): 410 to 877 s each on 16 vCPUs (AMD EPYC, Intel Xeon)."]}